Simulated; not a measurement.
{"material": "amorphous Ti₀.₈Hf₀.₂O₁.₄₅N₀.₃₆ on GaN", "family": "amorphous insulators on GaN and silicon carbide", "design": {"channel": "GaN", "host": "Ti", "guest": "Hf", "share": 0.2, "nitrogen": 0.2}, "what": "one periodic stack of amorphous Ti₀.₈Hf₀.₂O₁.₄₅N₀.₃₆ and GaN(0001), with two interfaces", "formula": "Ga120Hf8Ti32H18N136O65", "method": "Quenched from the melt with the learned potential PET-MAD, and partly relaxed in r²SCAN with the channel's inner planes held. The barriers use this stack's line-up, HSE06 edges for the channel, and dielectric-dependent PBE0 edges for the vibrating glass. The channel is two mirrored halves, whose backs are capped with hydrogen and face each other across a gap.", "check_against_measurements": {"summary": "Barriers for holes were compared with 18 photoemission values from three groups, mostly of simple oxides on GaN. A change of insulator within one group's values was 0.63 eV off, against 1.03 eV for predicting no change, but among the metal oxides alone it was hardly better than predicting no change. Barriers for electrons failed the same check (1.6 eV off, no better than no change), and oxynitrides, the interface's own dipole and the other properties are unchecked.", "properties": {"barrier for holes": {"bar": "missed, with an error in a change of 0.63 eV, where 0.5 was allowed and predicting no change gives 1.03", "least_change_taken_as_resolved": "0.65 eV"}}, "failed": {"barrier for electrons": "an error in a change of 1.63 eV, against a bar of 0.50 and 1.60 for predicting no change"}}, "known_limit": "Against 12 measured cases on GaN and SiC, ten of this method's conduction edges were within about 0.8 eV, as often high as low. MgO's was about 3 eV too low, and that of an oxide of Al and Ti 1.5 eV too high. So a change in the barrier for electrons between insulators was no better than predicting none.", "caveats": ["By our own rule, a cell is partly crystallised if its cations' strongest Bragg peak is over half a perfect crystal's. Glassy ones have 0.15 to 0.4 of it, and some lie between.", "The hybrid's gaps of these glasses can miss those of real films by about 2 eV either way. Silica's is 9.9 eV against a measured 8.9 (Afanas'ev and Stesmans, 2000), and MgO's barriers on GaN are 2.3 eV for holes and 0.1 for electrons, against a measured 1.2 and 2.8 (Supardan and colleagues, 2019)."], "against_photoemission": "This very pair wasn't compared. In the check's TiO₂ on GaN, the insulator's conduction edge over the channel's valence edge is 0.53 eV above one group's measured value, and the barrier for holes is 0.34 eV above one group's measured value. Nitrogen moves the valence edge, and this design may miss by another amount.", "quench_ps": 13.8, "partly_crystallised": false, "strongest_bragg_peak_of_the_cations": 0.385, "barriers_ev": {"electrons": 0.837, "holes": -0.176}, "r2scan_gap_at_one_k_point_ev": 1.931, "largest_force_left_ev_angstrom": 0.13, "structure_from_learned_potential": {"lattice_angstrom": [[9.567, 5.524, 0.0], [-9.567, 5.524, 0.0], [0.0, 0.0, 46.285]], "sites_fractional": [["Ga", 0.9912, 0.4961, 0.6059], ["Ga", 0.1642, 0.8316, 0.6054], ["Ga", 0.0018, 0.0011, 0.6058], ["Ga", 0.1606, 0.3344, 0.6074], ["Ga", 0.3267, 0.6645, 0.6058], ["Ga", 0.3327, 0.1631, 0.6028], ["Ga", 0.4927, 0.4931, 0.6062], ["Ga", 0.6627, 0.829, 0.6067], ["Ga", 0.4971, 0.9956, 0.6074], ["Ga", 0.663, 0.3314, 0.6053], ["Ga", 0.8274, 0.6621, 0.6063], ["Ga", 0.8296, 0.1641, 0.607], ["N", 0.158, 0.6623, 0.5922], ["N", 0.3329, 0.9947, 0.5913], ["N", 0.1665, 0.1705, 0.5924], ["N", 0.3285, 0.4985, 0.5931], ["N", 0.4973, 0.8299, 0.5926], ["N", 0.4979, 0.3315, 0.5909], ["N", 0.66, 0.6617, 0.593], ["N", 0.8316, 0.9978, 0.5934], ["N", 0.6626, 0.1627, 0.5933], ["N", 0.8278, 0.4982, 0.5916], ["N", 0.9957, 0.8303, 0.5926], ["N", 0.9937, 0.3306, 0.592], ["Ga", 0.1652, 0.6659, 0.55], ["Ga", 0.3339, 0.9988, 0.5495], ["Ga", 0.1664, 0.1678, 0.55], ["Ga", 0.3326, 0.4996, 0.5505], ["Ga", 0.4998, 0.8331, 0.5503], ["Ga", 0.5004, 0.3338, 0.5494], ["Ga", 0.6657, 0.666, 0.5504], ["Ga", 0.8331, 0.9999, 0.5505], ["Ga", 0.6661, 0.166, 0.5505], ["Ga", 0.8329, 0.5, 0.5498], ["Ga", 0.9994, 0.8327, 0.5502], ["Ga", 0.9992, 0.333, 0.5502], ["N", 0.0, 0.5, 0.5362], ["N", 0.1667, 0.8333, 0.5362], ["N", 0.0, 0.0, 0.5362], ["N", 0.1667, 0.3333, 0.5362], ["N", 0.3333, 0.6667, 0.5362], ["N", 0.3333, 0.1667, 0.5362], ["N", 0.5, 0.5, 0.5362], ["N", 0.6667, 0.8333, 0.5362], ["N", 0.5, 0.0, 0.5362], ["N", 0.6667, 0.3333, 0.5362], ["N", 0.8333, 0.6667, 0.5362], ["N", 0.8333, 0.1667, 0.5362], ["Ga", 0.0, 0.5, 0.494], ["Ga", 0.1667, 0.8333, 0.494], ["Ga", 0.0, 0.0, 0.494], ["Ga", 0.1667, 0.3333, 0.494], ["Ga", 0.3333, 0.6667, 0.494], ["Ga", 0.3333, 0.1667, 0.494], ["Ga", 0.5, 0.5, 0.494], ["Ga", 0.6667, 0.8333, 0.494], ["Ga", 0.5, 0.0, 0.494], ["Ga", 0.6667, 0.3333, 0.494], ["Ga", 0.8333, 0.6667, 0.494], ["Ga", 0.8333, 0.1667, 0.494], ["N", 0.1667, 0.6667, 0.4801], ["N", 0.3333, 1.0, 0.4801], ["N", 0.1667, 0.1667, 0.4801], ["N", 0.3333, 0.5, 0.4801], ["N", 0.5, 0.8333, 0.4801], ["N", 0.5, 0.3333, 0.4801], ["N", 0.6667, 0.6667, 0.4801], ["N", 0.8333, 1.0, 0.4801], ["N", 0.6667, 0.1667, 0.4801], ["N", 0.8333, 0.5, 0.4801], ["N", 0.0, 0.8333, 0.4801], ["N", 1.0, 0.3333, 0.4801], ["Ga", 0.1667, 0.6667, 0.4379], ["Ga", 0.3333, 1.0, 0.4379], ["Ga", 0.1667, 0.1667, 0.4379], ["Ga", 0.3333, 0.5, 0.4379], ["Ga", 0.5, 0.8333, 0.4379], ["Ga", 0.5, 0.3333, 0.4379], ["Ga", 0.6667, 0.6667, 0.4379], ["Ga", 0.8333, 1.0, 0.4379], ["Ga", 0.6667, 0.1667, 0.4379], ["Ga", 0.8333, 0.5, 0.4379], ["Ga", 0.0, 0.8333, 0.4379], ["Ga", 1.0, 0.3333, 0.4379], ["N", 0.0, 0.5, 0.424], ["N", 0.1667, 0.8333, 0.424], ["N", 0.0, 0.0, 0.424], ["N", 0.1667, 0.3333, 0.424], ["N", 0.3333, 0.6667, 0.424], ["N", 0.3333, 0.1667, 0.424], ["N", 0.5, 0.5, 0.424], ["N", 0.6667, 0.8333, 0.424], ["N", 0.5, 0.0, 0.424], ["N", 0.6667, 0.3333, 0.424], ["N", 0.8333, 0.6667, 0.424], ["N", 0.8333, 0.1667, 0.424], ["Ga", 0.0, 0.5, 0.3817], ["Ga", 0.1667, 0.8333, 0.3817], ["Ga", 0.0, 0.0, 0.3817], ["Ga", 0.1667, 0.3333, 0.3817], ["Ga", 0.3333, 0.6667, 0.3817], ["Ga", 0.3333, 0.1667, 0.3817], ["Ga", 0.5, 0.5, 0.3817], ["Ga", 0.6667, 0.8333, 0.3817], ["Ga", 0.5, 0.0, 0.3817], ["Ga", 0.6667, 0.3333, 0.3817], ["Ga", 0.8333, 0.6667, 0.3817], ["Ga", 0.8333, 0.1667, 0.3817], ["N", 0.1667, 0.6667, 0.3679], ["N", 0.3333, 1.0, 0.3679], ["N", 0.1667, 0.1667, 0.3679], ["N", 0.3333, 0.5, 0.3679], ["N", 0.5, 0.8333, 0.3679], ["N", 0.5, 0.3333, 0.3679], ["N", 0.6667, 0.6667, 0.3679], ["N", 0.8333, 1.0, 0.3679], ["N", 0.6667, 0.1667, 0.3679], ["N", 0.8333, 0.5, 0.3679], ["N", 0.0, 0.8333, 0.3679], ["N", 1.0, 0.3333, 0.3679], ["H", 0.3333, 1.0, 0.3459], ["H", 0.1667, 0.1667, 0.3459], ["H", 0.3333, 0.5, 0.3459], ["H", 0.5, 0.8333, 0.3459], ["H", 0.6667, 0.6667, 0.3459], ["H", 0.6667, 0.1667, 0.3459], ["H", 0.8333, 0.5, 0.3459], ["H", 0.0, 0.8333, 0.3459], ["H", 1.0, 0.3333, 0.3459], ["Ga", 0.0032, 0.5003, 0.0065], ["Ga", 0.17, 0.8399, 0.9983], ["Ga", 0.0015, 0.004, 0.9989], ["Ga", 0.1736, 0.3351, 0.9997], ["Ga", 0.3392, 0.6698, 0.9985], ["Ga", 0.3346, 0.1699, 0.0002], ["Ga", 0.5009, 0.5038, 0.999], ["Ga", 0.6688, 0.8364, 0.9983], ["Ga", 0.5004, 0.9978, 0.0007], ["Ga", 0.6696, 0.3292, 0.0062], ["Ga", 0.8343, 0.6679, 0.9983], ["Ga", 0.8316, 0.1727, 0.0009], ["N", 0.1694, 0.6703, 0.0124], ["N", 0.3361, 0.0035, 0.0141], ["N", 0.1684, 0.1679, 0.0144], ["N", 0.3345, 0.5029, 0.0144], ["N", 0.5025, 0.8336, 0.0141], ["N", 0.5047, 0.3363, 0.0137], ["N", 0.6697, 0.6696, 0.0127], ["N", 0.8338, 0.0053, 0.0129], ["N", 0.6626, 0.1621, 0.0167], ["N", 0.8351, 0.5003, 0.0141], ["N", 0.0002, 0.8344, 0.0125], ["N", 0.0048, 0.3342, 0.014], ["Ga", 0.1698, 0.6696, 0.0561], ["Ga", 0.3341, 0.0008, 0.056], ["Ga", 0.1666, 0.1665, 0.0561], ["Ga", 0.3335, 0.5006, 0.0559], ["Ga", 0.5009, 0.8332, 0.0559], ["Ga", 0.4988, 0.3336, 0.0565], ["Ga", 0.6668, 0.6674, 0.0553], ["Ga", 0.8331, 0.9999, 0.0555], ["Ga", 0.6656, 0.1645, 0.0579], ["Ga", 0.8333, 0.5015, 0.0574], ["Ga", 0.0005, 0.834, 0.0552], ["Ga", 0.0011, 0.3318, 0.0568], ["N", 0.0, 0.5, 0.0699], ["N", 0.1667, 0.8333, 0.0699], ["N", 0.0, 0.0, 0.0699], ["N", 0.1667, 0.3333, 0.0699], ["N", 0.3333, 0.6667, 0.0699], ["N", 0.3333, 0.1667, 0.0699], ["N", 0.5, 0.5, 0.0699], ["N", 0.6667, 0.8333, 0.0699], ["N", 0.5, 0.0, 0.0699], ["N", 0.6667, 0.3333, 0.0699], ["N", 0.8333, 0.6667, 0.0699], ["N", 0.8333, 0.1667, 0.0699], ["Ga", 0.0, 0.5, 0.1122], ["Ga", 0.1667, 0.8333, 0.1122], ["Ga", 0.0, 0.0, 0.1122], ["Ga", 0.1667, 0.3333, 0.1122], ["Ga", 0.3333, 0.6667, 0.1122], ["Ga", 0.3333, 0.1667, 0.1122], ["Ga", 0.5, 0.5, 0.1122], ["Ga", 0.6667, 0.8333, 0.1122], ["Ga", 0.5, 0.0, 0.1122], ["Ga", 0.6667, 0.3333, 0.1122], ["Ga", 0.8333, 0.6667, 0.1122], ["Ga", 0.8333, 0.1667, 0.1122], ["N", 0.1667, 0.6667, 0.1261], ["N", 0.3333, 1.0, 0.1261], ["N", 0.1667, 0.1667, 0.1261], ["N", 0.3333, 0.5, 0.1261], ["N", 0.5, 0.8333, 0.1261], ["N", 0.5, 0.3333, 0.1261], ["N", 0.6667, 0.6667, 0.1261], ["N", 0.8333, 1.0, 0.1261], ["N", 0.6667, 0.1667, 0.1261], ["N", 0.8333, 0.5, 0.1261], ["N", 0.0, 0.8333, 0.1261], ["N", 1.0, 0.3333, 0.1261], ["Ga", 0.1667, 0.6667, 0.1683], ["Ga", 0.3333, 1.0, 0.1683], ["Ga", 0.1667, 0.1667, 0.1683], ["Ga", 0.3333, 0.5, 0.1683], ["Ga", 0.5, 0.8333, 0.1683], ["Ga", 0.5, 0.3333, 0.1683], ["Ga", 0.6667, 0.6667, 0.1683], ["Ga", 0.8333, 1.0, 0.1683], ["Ga", 0.6667, 0.1667, 0.1683], ["Ga", 0.8333, 0.5, 0.1683], ["Ga", 0.0, 0.8333, 0.1683], ["Ga", 1.0, 0.3333, 0.1683], ["N", 0.0, 0.5, 0.1822], ["N", 0.1667, 0.8333, 0.1822], ["N", 0.0, 0.0, 0.1822], ["N", 0.1667, 0.3333, 0.1822], ["N", 0.3333, 0.6667, 0.1822], ["N", 0.3333, 0.1667, 0.1822], ["N", 0.5, 0.5, 0.1822], ["N", 0.6667, 0.8333, 0.1822], ["N", 0.5, 0.0, 0.1822], ["N", 0.6667, 0.3333, 0.1822], ["N", 0.8333, 0.6667, 0.1822], ["N", 0.8333, 0.1667, 0.1822], ["Ga", 0.0, 0.5, 0.2244], ["Ga", 0.1667, 0.8333, 0.2244], ["Ga", 0.0, 0.0, 0.2244], ["Ga", 0.1667, 0.3333, 0.2244], ["Ga", 0.3333, 0.6667, 0.2244], ["Ga", 0.3333, 0.1667, 0.2244], ["Ga", 0.5, 0.5, 0.2244], ["Ga", 0.6667, 0.8333, 0.2244], ["Ga", 0.5, 0.0, 0.2244], ["Ga", 0.6667, 0.3333, 0.2244], ["Ga", 0.8333, 0.6667, 0.2244], ["Ga", 0.8333, 0.1667, 0.2244], ["N", 0.1667, 0.6667, 0.2383], ["N", 0.3333, 1.0, 0.2383], ["N", 0.1667, 0.1667, 0.2383], ["N", 0.3333, 0.5, 0.2383], ["N", 0.5, 0.8333, 0.2383], ["N", 0.5, 0.3333, 0.2383], ["N", 0.6667, 0.6667, 0.2383], ["N", 0.8333, 1.0, 0.2383], ["N", 0.6667, 0.1667, 0.2383], ["N", 0.8333, 0.5, 0.2383], ["N", 0.0, 0.8333, 0.2383], ["N", 1.0, 0.3333, 0.2383], ["H", 0.3333, 1.0, 0.2603], ["H", 0.1667, 0.1667, 0.2603], ["H", 0.3333, 0.5, 0.2603], ["H", 0.5, 0.8333, 0.2603], ["H", 0.6667, 0.6667, 0.2603], ["H", 0.6667, 0.1667, 0.2603], ["H", 0.8333, 0.5, 0.2603], ["H", 0.0, 0.8333, 0.2603], ["H", 1.0, 0.3333, 0.2603], ["O", 0.2948, 0.6764, 0.6442], ["O", 0.6023, 0.2552, 0.8104], ["O", 0.7402, 0.8593, 0.7989], ["Ti", 0.7998, 0.4737, 0.6716], ["N", 0.1927, 0.2053, 0.8583], ["N", 0.3367, 0.3525, 0.9094], ["Ti", 0.2825, 0.069, 0.7278], ["Ti", 0.4805, 0.3617, 0.9344], ["N", 0.1835, 0.168, 0.7424], ["Ti", 0.6174, 0.9346, 0.6724], ["Ti", 0.1831, 0.0135, 0.6656], ["N", 0.8186, 0.3028, 0.9081], ["Ti", 0.2039, 0.2787, 0.71], ["Ti", 0.2915, 0.7917, 0.6698], ["N", 0.3678, 0.6813, 0.958], ["O", 0.0509, 0.0556, 0.7971], ["O", 0.8212, 0.006, 0.8607], ["Ti", 0.8166, 0.6463, 0.9217], ["Ti", 0.7848, 0.0523, 0.7783], ["Ti", 0.6953, 0.8681, 0.8382], ["N", 0.2945, 0.194, 0.6913], ["O", 0.3083, 0.4694, 0.7095], ["O", 0.2777, 0.7858, 0.7792], ["Hf", 0.504, 0.5375, 0.8787], ["O", 0.2445, 0.0735, 0.9098], ["Ti", 0.9218, 0.4447, 0.8852], ["O", 0.5185, 0.0024, 0.9606], ["N", 0.8171, 0.2061, 0.7492], ["O", 0.2681, 0.9433, 0.6973], ["O", 0.1766, 0.4722, 0.9108], ["O", 0.0957, 0.5904, 0.8225], ["Ti", 0.2688, 0.5955, 0.8343], ["O", 0.6483, 0.3401, 0.6452], ["Hf", 0.0664, 0.6728, 0.7836], ["O", 0.5926, 0.9954, 0.7704], ["O", 0.5102, 0.9707, 0.6477], ["O", 0.6502, 0.5298, 0.7993], ["O", 0.0069, 0.615, 0.7415], ["O", 0.6189, 0.4028, 0.6922], ["O", 0.9419, 0.4659, 0.6455], ["O", 0.1215, 0.3499, 0.646], ["O", 0.6576, 0.1293, 0.8663], ["O", 0.5603, 0.9085, 0.8328], ["O", 0.5476, 0.2208, 0.9313], ["O", 0.8453, 0.8203, 0.9134], ["Ti", 0.8578, 0.9729, 0.9305], ["Ti", 0.7721, 0.7025, 0.7884], ["Hf", 0.4547, 0.9422, 0.8658], ["N", 0.6279, 0.6627, 0.7016], ["O", 0.9465, 0.7419, 0.7991], ["O", 0.8151, 0.3989, 0.8507], ["Ti", 0.8734, 0.4065, 0.7413], ["O", 0.1937, 0.8622, 0.6454], ["Hf", 0.1828, 0.2351, 0.8155], ["O", 0.3184, 0.4941, 0.8603], ["N", 0.4073, 0.0919, 0.857], ["O", 0.6347, 0.6991, 0.8555], ["O", 0.3297, 0.1772, 0.9599], ["O", 0.5103, 0.4546, 0.7451], ["O", 0.4028, 0.6601, 0.8072], ["O", 0.1392, 0.3891, 0.8143], ["Ti", 0.6222, 0.1411, 0.7412], ["Ti", 0.5109, 0.8154, 0.9352], ["O", 0.9285, 0.6006, 0.9014], ["O", 0.1512, 0.6823, 0.6933], ["Ti", 0.4432, 0.7988, 0.7808], ["O", 0.0006, 0.3342, 0.8654], ["N", 0.6944, 0.356, 0.7459], ["O", 0.0414, 0.0076, 0.6447], ["O", 0.0159, 0.2388, 0.7001], ["Hf", 0.5372, 0.3463, 0.7789], ["O", 0.2083, 0.8724, 0.9602], ["Ti", 0.9696, 0.3237, 0.665], ["O", 0.3515, 0.1452, 0.6423], ["Ti", 0.8482, 0.0993, 0.7177], ["N", 0.7237, 0.0329, 0.9177], ["N", 0.4733, 0.4786, 0.9596], ["O", 0.6781, 0.8527, 0.958], ["Ti", 0.8209, 0.1427, 0.8851], ["N", 0.1281, 0.9007, 0.7463], ["O", 0.4597, 0.7923, 0.6907], ["Hf", 0.3535, 0.0146, 0.9366], ["O", 0.8737, 0.3874, 0.6966], ["O", 0.8562, 0.6272, 0.6987], ["O", 0.4803, 0.6656, 0.9108], ["O", 0.0125, 0.8838, 0.6916], ["O", 0.6332, 0.5161, 0.9111], ["Ti", 0.151, 0.169, 0.9369], ["O", 0.8358, 0.6341, 0.9598], ["Ti", 0.4594, 0.6446, 0.7136], ["Ti", 0.5964, 0.2539, 0.8483], ["O", 0.3101, 0.7454, 0.8561], ["O", 0.4259, 0.9093, 0.9096], ["O", 0.7827, 0.6833, 0.7509], ["O", 0.4449, 0.1363, 0.7491], ["O", 0.8591, 0.1723, 0.8077], ["O", 0.8125, 0.6476, 0.6463], ["Ti", 0.0654, 0.7677, 0.7139], ["O", 0.8006, 0.251, 0.9679], ["O", 0.1825, 0.3368, 0.9597], ["O", 0.6723, 0.8292, 0.6471], ["O", 0.83, 0.1712, 0.6479], ["N", 0.8728, 0.0038, 0.7479], ["Ti", 0.6932, 0.1769, 0.9362], ["O", 0.934, 0.4521, 0.7819], ["O", 0.4636, 0.7175, 0.7491], ["N", 0.0176, 0.1589, 0.9091], ["O", 0.4562, 0.4408, 0.6453], ["O", 0.513, 0.3599, 0.8639], ["N", 0.0026, 0.031, 0.9587], ["Hf", 0.9474, 0.3739, 0.8203], ["Ti", 0.6652, 0.5389, 0.7239], ["Ti", 0.0414, 0.0065, 0.7598], ["O", 0.3595, 0.2868, 0.7983], ["Ti", 0.1513, 0.322, 0.8858], ["O", 0.6505, 0.0681, 0.7069], ["Ti", 0.3305, 0.1896, 0.8765], ["Ti", 0.3193, 0.509, 0.9362], ["O", 0.7908, 0.9567, 0.6901], ["Ti", 0.4706, 0.312, 0.6644], ["Hf", 0.8071, 0.7814, 0.6767]]}, "structure_after_r2scan": {"lattice_angstrom": [[9.567, 5.524, 0.0], [-9.567, 5.524, 0.0], [0.0, 0.0, 46.285]], "sites_fractional": [["Ga", 0.9928, 0.4976, 0.6059], ["Ga", 0.1666, 0.8336, 0.6058], ["Ga", 0.0038, 0.0022, 0.6062], ["Ga", 0.1625, 0.3362, 0.6073], ["Ga", 0.3285, 0.6662, 0.6061], ["Ga", 0.3349, 0.1648, 0.6033], ["Ga", 0.4946, 0.4949, 0.6064], ["Ga", 0.6648, 0.8306, 0.6072], ["Ga", 0.4995, 0.9973, 0.6078], ["Ga", 0.6646, 0.3328, 0.6058], ["Ga", 0.8295, 0.6638, 0.6066], ["Ga", 0.832, 0.166, 0.6072], ["N", 0.1601, 0.664, 0.5923], ["N", 0.3352, 0.9967, 0.5915], ["N", 0.1684, 0.1717, 0.5926], ["N", 0.3305, 0.5003, 0.5931], ["N", 0.4993, 0.8316, 0.5928], ["N", 0.4997, 0.3331, 0.5911], ["N", 0.662, 0.6634, 0.5931], ["N", 0.8338, 0.9995, 0.5936], ["N", 0.6646, 0.1644, 0.5934], ["N", 0.8291, 0.4995, 0.5917], ["N", 0.9981, 0.8317, 0.5927], ["N", 0.9954, 0.3323, 0.5919], ["Ga", 0.1654, 0.6662, 0.5502], ["Ga", 0.3342, 0.9991, 0.5498], ["Ga", 0.1667, 0.168, 0.5502], ["Ga", 0.3328, 0.4999, 0.5506], ["Ga", 0.5001, 0.8334, 0.5506], ["Ga", 0.5006, 0.3339, 0.5496], ["Ga", 0.666, 0.6662, 0.5506], ["Ga", 0.8334, 0.0002, 0.5508], ["Ga", 0.6662, 0.1661, 0.5507], ["Ga", 0.8329, 0.5002, 0.55], ["Ga", 0.9997, 0.8328, 0.5504], ["Ga", 0.9993, 0.3332, 0.5502], ["N", 0.0, 0.5, 0.5362], ["N", 0.1667, 0.8333, 0.5362], ["N", 0.0, 0.0, 0.5362], ["N", 0.1667, 0.3333, 0.5362], ["N", 0.3333, 0.6667, 0.5362], ["N", 0.3333, 0.1667, 0.5362], ["N", 0.5, 0.5, 0.5362], ["N", 0.6667, 0.8333, 0.5362], ["N", 0.5, 0.0, 0.5362], ["N", 0.6667, 0.3333, 0.5362], ["N", 0.8333, 0.6667, 0.5362], ["N", 0.8333, 0.1667, 0.5362], ["Ga", 0.0, 0.5, 0.494], ["Ga", 0.1667, 0.8333, 0.494], ["Ga", 0.0, 0.0, 0.494], ["Ga", 0.1667, 0.3333, 0.494], ["Ga", 0.3333, 0.6667, 0.494], ["Ga", 0.3333, 0.1667, 0.494], ["Ga", 0.5, 0.5, 0.494], ["Ga", 0.6667, 0.8333, 0.494], ["Ga", 0.5, 0.0, 0.494], ["Ga", 0.6667, 0.3333, 0.494], ["Ga", 0.8333, 0.6667, 0.494], ["Ga", 0.8333, 0.1667, 0.494], ["N", 0.1667, 0.6667, 0.4801], ["N", 0.3333, 1.0, 0.4801], ["N", 0.1667, 0.1667, 0.4801], ["N", 0.3333, 0.5, 0.4801], ["N", 0.5, 0.8333, 0.4801], ["N", 0.5, 0.3333, 0.4801], ["N", 0.6667, 0.6667, 0.4801], ["N", 0.8333, 1.0, 0.4801], ["N", 0.6667, 0.1667, 0.4801], ["N", 0.8333, 0.5, 0.4801], ["N", 0.0, 0.8333, 0.4801], ["N", 1.0, 0.3333, 0.4801], ["Ga", 0.1667, 0.6667, 0.4379], ["Ga", 0.3333, 1.0, 0.4379], ["Ga", 0.1667, 0.1667, 0.4379], ["Ga", 0.3333, 0.5, 0.4379], ["Ga", 0.5, 0.8333, 0.4379], ["Ga", 0.5, 0.3333, 0.4379], ["Ga", 0.6667, 0.6667, 0.4379], ["Ga", 0.8333, 1.0, 0.4379], ["Ga", 0.6667, 0.1667, 0.4379], ["Ga", 0.8333, 0.5, 0.4379], ["Ga", 0.0, 0.8333, 0.4379], ["Ga", 1.0, 0.3333, 0.4379], ["N", 0.0, 0.5, 0.424], ["N", 0.1667, 0.8333, 0.424], ["N", 0.0, 0.0, 0.424], ["N", 0.1667, 0.3333, 0.424], ["N", 0.3333, 0.6667, 0.424], ["N", 0.3333, 0.1667, 0.424], ["N", 0.5, 0.5, 0.424], ["N", 0.6667, 0.8333, 0.424], ["N", 0.5, 0.0, 0.424], ["N", 0.6667, 0.3333, 0.424], ["N", 0.8333, 0.6667, 0.424], ["N", 0.8333, 0.1667, 0.424], ["Ga", 0.0, 0.5, 0.3817], ["Ga", 0.1667, 0.8333, 0.3817], ["Ga", 0.0, 0.0, 0.3817], ["Ga", 0.1667, 0.3333, 0.3817], ["Ga", 0.3333, 0.6667, 0.3817], ["Ga", 0.3333, 0.1667, 0.3817], ["Ga", 0.5, 0.5, 0.3817], ["Ga", 0.6667, 0.8333, 0.3817], ["Ga", 0.5, 0.0, 0.3817], ["Ga", 0.6667, 0.3333, 0.3817], ["Ga", 0.8333, 0.6667, 0.3817], ["Ga", 0.8333, 0.1667, 0.3817], ["N", 0.1667, 0.6667, 0.3679], ["N", 0.3333, 1.0, 0.3679], ["N", 0.1667, 0.1667, 0.3679], ["N", 0.3333, 0.5, 0.3679], ["N", 0.5, 0.8333, 0.3679], ["N", 0.5, 0.3333, 0.3679], ["N", 0.6667, 0.6667, 0.3679], ["N", 0.8333, 1.0, 0.3679], ["N", 0.6667, 0.1667, 0.3679], ["N", 0.8333, 0.5, 0.3679], ["N", 0.0, 0.8333, 0.3679], ["N", 1.0, 0.3333, 0.3679], ["H", 0.3333, 1.0, 0.3459], ["H", 0.1667, 0.1667, 0.3459], ["H", 0.3333, 0.5, 0.3459], ["H", 0.5, 0.8333, 0.3459], ["H", 0.6667, 0.6667, 0.3459], ["H", 0.6667, 0.1667, 0.3459], ["H", 0.8333, 0.5, 0.3459], ["H", 0.0, 0.8333, 0.3459], ["H", 1.0, 0.3333, 0.3459], ["Ga", 0.0027, 0.5018, 0.0055], ["Ga", 0.1696, 0.8394, 0.998], ["Ga", 0.0016, 0.0039, 0.9986], ["Ga", 0.173, 0.3343, 0.9994], ["Ga", 0.3393, 0.6688, 0.9982], ["Ga", 0.3369, 0.1702, 0.9998], ["Ga", 0.5019, 0.5014, 0.9985], ["Ga", 0.6686, 0.8363, 0.9981], ["Ga", 0.4995, 0.9975, 0.0006], ["Ga", 0.6778, 0.3258, 0.0018], ["Ga", 0.8337, 0.6666, 0.9986], ["Ga", 0.8278, 0.1745, 0.0015], ["N", 0.1702, 0.6703, 0.0124], ["N", 0.3351, 0.0027, 0.014], ["N", 0.1696, 0.1681, 0.014], ["N", 0.3348, 0.5014, 0.0141], ["N", 0.5024, 0.833, 0.0139], ["N", 0.5103, 0.3351, 0.0125], ["N", 0.6692, 0.6696, 0.0127], ["N", 0.8339, 0.0066, 0.0126], ["N", 0.6604, 0.1582, 0.0174], ["N", 0.8355, 0.5006, 0.0142], ["N", 0.0, 0.8343, 0.0125], ["N", 0.0035, 0.3343, 0.0134], ["Ga", 0.1695, 0.6694, 0.0559], ["Ga", 0.3341, 0.0009, 0.0557], ["Ga", 0.167, 0.1666, 0.0558], ["Ga", 0.3337, 0.5005, 0.0557], ["Ga", 0.5009, 0.8335, 0.0557], ["Ga", 0.5009, 0.3335, 0.0554], ["Ga", 0.6666, 0.6672, 0.0551], ["Ga", 0.8329, 0.0001, 0.0553], ["Ga", 0.6651, 0.1649, 0.058], ["Ga", 0.8324, 0.5006, 0.0568], ["Ga", 0.0003, 0.8338, 0.0551], ["Ga", 0.0011, 0.3321, 0.0566], ["N", 0.0, 0.5, 0.0699], ["N", 0.1667, 0.8333, 0.0699], ["N", 0.0, 0.0, 0.0699], ["N", 0.1667, 0.3333, 0.0699], ["N", 0.3333, 0.6667, 0.0699], ["N", 0.3333, 0.1667, 0.0699], ["N", 0.5, 0.5, 0.0699], ["N", 0.6667, 0.8333, 0.0699], ["N", 0.5, 0.0, 0.0699], ["N", 0.6667, 0.3333, 0.0699], ["N", 0.8333, 0.6667, 0.0699], ["N", 0.8333, 0.1667, 0.0699], ["Ga", 0.0, 0.5, 0.1122], ["Ga", 0.1667, 0.8333, 0.1122], ["Ga", 0.0, 0.0, 0.1122], ["Ga", 0.1667, 0.3333, 0.1122], ["Ga", 0.3333, 0.6667, 0.1122], ["Ga", 0.3333, 0.1667, 0.1122], ["Ga", 0.5, 0.5, 0.1122], ["Ga", 0.6667, 0.8333, 0.1122], ["Ga", 0.5, 0.0, 0.1122], ["Ga", 0.6667, 0.3333, 0.1122], ["Ga", 0.8333, 0.6667, 0.1122], ["Ga", 0.8333, 0.1667, 0.1122], ["N", 0.1667, 0.6667, 0.1261], ["N", 0.3333, 1.0, 0.1261], ["N", 0.1667, 0.1667, 0.1261], ["N", 0.3333, 0.5, 0.1261], ["N", 0.5, 0.8333, 0.1261], ["N", 0.5, 0.3333, 0.1261], ["N", 0.6667, 0.6667, 0.1261], ["N", 0.8333, 1.0, 0.1261], ["N", 0.6667, 0.1667, 0.1261], ["N", 0.8333, 0.5, 0.1261], ["N", 0.0, 0.8333, 0.1261], ["N", 1.0, 0.3333, 0.1261], ["Ga", 0.1667, 0.6667, 0.1683], ["Ga", 0.3333, 1.0, 0.1683], ["Ga", 0.1667, 0.1667, 0.1683], ["Ga", 0.3333, 0.5, 0.1683], ["Ga", 0.5, 0.8333, 0.1683], ["Ga", 0.5, 0.3333, 0.1683], ["Ga", 0.6667, 0.6667, 0.1683], ["Ga", 0.8333, 1.0, 0.1683], ["Ga", 0.6667, 0.1667, 0.1683], ["Ga", 0.8333, 0.5, 0.1683], ["Ga", 0.0, 0.8333, 0.1683], ["Ga", 1.0, 0.3333, 0.1683], ["N", 0.0, 0.5, 0.1822], ["N", 0.1667, 0.8333, 0.1822], ["N", 0.0, 0.0, 0.1822], ["N", 0.1667, 0.3333, 0.1822], ["N", 0.3333, 0.6667, 0.1822], ["N", 0.3333, 0.1667, 0.1822], ["N", 0.5, 0.5, 0.1822], ["N", 0.6667, 0.8333, 0.1822], ["N", 0.5, 0.0, 0.1822], ["N", 0.6667, 0.3333, 0.1822], ["N", 0.8333, 0.6667, 0.1822], ["N", 0.8333, 0.1667, 0.1822], ["Ga", 0.0, 0.5, 0.2244], ["Ga", 0.1667, 0.8333, 0.2244], ["Ga", 0.0, 0.0, 0.2244], ["Ga", 0.1667, 0.3333, 0.2244], ["Ga", 0.3333, 0.6667, 0.2244], ["Ga", 0.3333, 0.1667, 0.2244], ["Ga", 0.5, 0.5, 0.2244], ["Ga", 0.6667, 0.8333, 0.2244], ["Ga", 0.5, 0.0, 0.2244], ["Ga", 0.6667, 0.3333, 0.2244], ["Ga", 0.8333, 0.6667, 0.2244], ["Ga", 0.8333, 0.1667, 0.2244], ["N", 0.1667, 0.6667, 0.2383], ["N", 0.3333, 1.0, 0.2383], ["N", 0.1667, 0.1667, 0.2383], ["N", 0.3333, 0.5, 0.2383], ["N", 0.5, 0.8333, 0.2383], ["N", 0.5, 0.3333, 0.2383], ["N", 0.6667, 0.6667, 0.2383], ["N", 0.8333, 1.0, 0.2383], ["N", 0.6667, 0.1667, 0.2383], ["N", 0.8333, 0.5, 0.2383], ["N", 0.0, 0.8333, 0.2383], ["N", 1.0, 0.3333, 0.2383], ["H", 0.3333, 1.0, 0.2603], ["H", 0.1667, 0.1667, 0.2603], ["H", 0.3333, 0.5, 0.2603], ["H", 0.5, 0.8333, 0.2603], ["H", 0.6667, 0.6667, 0.2603], ["H", 0.6667, 0.1667, 0.2603], ["H", 0.8333, 0.5, 0.2603], ["H", 0.0, 0.8333, 0.2603], ["H", 1.0, 0.3333, 0.2603], ["O", 0.3012, 0.6817, 0.6445], ["O", 0.6067, 0.2595, 0.8106], ["O", 0.7473, 0.8626, 0.7992], ["Ti", 0.8062, 0.4804, 0.6721], ["N", 0.1928, 0.2048, 0.8583], ["N", 0.3348, 0.3495, 0.9092], ["Ti", 0.2927, 0.0772, 0.7274], ["Ti", 0.4776, 0.3597, 0.9341], ["N", 0.1946, 0.178, 0.7425], ["Ti", 0.6238, 0.9407, 0.6732], ["Ti", 0.1894, 0.0187, 0.6659], ["N", 0.8169, 0.3074, 0.9086], ["Ti", 0.2134, 0.2888, 0.7104], ["Ti", 0.2987, 0.7976, 0.67], ["N", 0.3653, 0.68, 0.9578], ["O", 0.0576, 0.0607, 0.7973], ["O", 0.8104, 0.0021, 0.8617], ["Ti", 0.8139, 0.6471, 0.9219], ["Ti", 0.794, 0.0596, 0.7781], ["Ti", 0.6927, 0.8681, 0.8372], ["N", 0.3003, 0.2028, 0.6912], ["O", 0.3174, 0.4805, 0.711], ["O", 0.2896, 0.7947, 0.7824], ["Hf", 0.5047, 0.538, 0.8786], ["O", 0.2389, 0.0707, 0.9099], ["Ti", 0.9224, 0.4498, 0.8857], ["O", 0.5161, 0.0074, 0.9607], ["N", 0.8287, 0.2141, 0.7491], ["O", 0.2775, 0.9525, 0.6968], ["O", 0.1761, 0.4698, 0.9108], ["O", 0.0987, 0.5908, 0.824], ["Ti", 0.2717, 0.5947, 0.8347], ["O", 0.6529, 0.3436, 0.6454], ["Hf", 0.0765, 0.6767, 0.7849], ["O", 0.6042, 0.0038, 0.7703], ["O", 0.5157, 0.9743, 0.648], ["O", 0.6605, 0.5345, 0.7997], ["O", 0.0189, 0.6235, 0.7426], ["O", 0.6261, 0.4134, 0.6922], ["O", 0.9472, 0.4716, 0.6454], ["O", 0.1271, 0.3563, 0.6457], ["O", 0.6577, 0.1293, 0.866], ["O", 0.5576, 0.9098, 0.8292], ["O", 0.5402, 0.2156, 0.9278], ["O", 0.8373, 0.8187, 0.9131], ["Ti", 0.8525, 0.9712, 0.931], ["Ti", 0.7827, 0.7074, 0.7889], ["Hf", 0.4582, 0.9448, 0.865], ["N", 0.6353, 0.6726, 0.7023], ["O", 0.9575, 0.7469, 0.7994], ["O", 0.8164, 0.4022, 0.8515], ["Ti", 0.8829, 0.4144, 0.7421], ["O", 0.2001, 0.8667, 0.6454], ["Hf", 0.189, 0.2391, 0.8155], ["O", 0.3182, 0.4911, 0.8609], ["N", 0.4073, 0.0914, 0.8566], ["O", 0.629, 0.6995, 0.8549], ["O", 0.3321, 0.1764, 0.9596], ["O", 0.5202, 0.4638, 0.7456], ["O", 0.4069, 0.6553, 0.8079], ["O", 0.1404, 0.3893, 0.8151], ["Ti", 0.6325, 0.1475, 0.7416], ["Ti", 0.5076, 0.8127, 0.9348], ["O", 0.9309, 0.6058, 0.902], ["O", 0.1573, 0.6891, 0.6934], ["Ti", 0.4544, 0.8066, 0.7843], ["O", 0.9943, 0.3292, 0.8664], ["N", 0.7048, 0.3639, 0.7462], ["O", 0.0439, 0.0073, 0.6449], ["O", 0.0257, 0.2464, 0.6997], ["Hf", 0.5444, 0.3532, 0.7791], ["O", 0.2051, 0.8694, 0.9598], ["Ti", 0.9762, 0.3303, 0.6649], ["O", 0.3561, 0.151, 0.6426], ["Ti", 0.8601, 0.1075, 0.7177], ["N", 0.7255, 0.0413, 0.9192], ["N", 0.4719, 0.4783, 0.9591], ["O", 0.676, 0.854, 0.958], ["Ti", 0.8206, 0.1443, 0.8851], ["N", 0.1383, 0.9103, 0.746], ["O", 0.4661, 0.7998, 0.6916], ["Hf", 0.3492, 0.0092, 0.9356], ["O", 0.8796, 0.3943, 0.6963], ["O", 0.8641, 0.6351, 0.6991], ["O", 0.4798, 0.6645, 0.9109], ["O", 0.0212, 0.8907, 0.6919], ["O", 0.6326, 0.5151, 0.9107], ["Ti", 0.1482, 0.1652, 0.9366], ["O", 0.8297, 0.6324, 0.96], ["Ti", 0.4682, 0.6558, 0.7156], ["Ti", 0.598, 0.2573, 0.8484], ["O", 0.3181, 0.7461, 0.8565], ["O", 0.4265, 0.9086, 0.909], ["O", 0.7941, 0.6931, 0.7513], ["O", 0.4558, 0.1465, 0.7483], ["O", 0.8639, 0.1753, 0.8083], ["O", 0.818, 0.6538, 0.6465], ["Ti", 0.0731, 0.7742, 0.7145], ["O", 0.7785, 0.2746, 0.9706], ["O", 0.1803, 0.3358, 0.9595], ["O", 0.6787, 0.8346, 0.6472], ["O", 0.8369, 0.1779, 0.6478], ["N", 0.8825, 0.0098, 0.7475], ["Ti", 0.6895, 0.1848, 0.9361], ["O", 0.9418, 0.4573, 0.7826], ["O", 0.4759, 0.7301, 0.7512], ["N", 0.0168, 0.1577, 0.9093], ["O", 0.4633, 0.4475, 0.6455], ["O", 0.511, 0.3592, 0.8638], ["N", 0.0002, 0.0277, 0.9585], ["Hf", 0.9492, 0.3753, 0.8209], ["Ti", 0.674, 0.5503, 0.7243], ["Ti", 0.0528, 0.0165, 0.7597], ["O", 0.3669, 0.2944, 0.7985], ["Ti", 0.1506, 0.3225, 0.8856], ["O", 0.658, 0.0754, 0.7071], ["Ti", 0.3291, 0.1878, 0.8766], ["Ti", 0.3181, 0.5065, 0.9366], ["O", 0.798, 0.9642, 0.69], ["Ti", 0.4778, 0.3194, 0.6647], ["Hf", 0.816, 0.7905, 0.6768]]}, "definitions": "The barrier for holes is the channel's valence edge less the insulator's, and that for electrons is the insulator's conduction edge less the channel's. By our own rule, the glass's valence edge passes over one filled level for every 20 anions, which in oxides usually puts it 0.2 to 0.7 eV under the highest, and with nitrogen can put it further. Its conduction edge passes over up to as many empty levels that are spread over fewer than ten atoms.", "run_times": ["r²SCAN and HSE06 on the channel's crystal (4 atoms): 11 s on 16 vCPUs (Intel Xeon).", "melt, quench and vibrations of the glass with PET-MAD, 6 runs (110 atoms): 1,026 to 2,282 s each on 4 vCPUs (AMD EPYC, Intel Xeon).", "r²SCAN relaxation of the glass in the DFT code, 6 runs (110 atoms): 289 to 811 s each on 16 vCPUs (AMD EPYC, Intel Xeon).", "levels of the glass in the DFT code, once with HSE06 and twice with dielectric-dependent PBE0, 6 runs (110 atoms): 410 to 953 s each on 16 vCPUs (AMD EPYC).", "melt and quench of the insulator on the channel with PET-MAD, 10 runs (289 atoms): 1,059 to 1,849 s each on 16 vCPUs (AMD EPYC, Intel Xeon).", "r²SCAN relaxation of the stack in the DFT code, 10 runs (379 atoms): 529 to 1,049 s each on 16 vCPUs (AMD EPYC, Intel Xeon)."]}